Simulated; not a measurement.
{"series": "Responses to fields and strains: Al0.75Sc0.25N with 3n Mg on cation sites and n anion vacancies, in a cell of 48 formula units, stress-free", "what_changes": "the number n", "about": "These values are gathered from the members' own records, and the series may have further members that aren't given here. A pair of members is compared in the methods that have both. The methods disagree on it if two put it in opposite orders, each by more than any stated margin, and it's otherwise too close to tell if one is within that margin. Signs are counted likewise. A percentage is null where the mean size is within the margin. Agreement between methods doesn't show that they're right.", "quantities": [{"quantity": "the wurtzite phase's static permittivity along c", "methods_and_checks": ["DFT, for one domain at 0 K, from structures that the learned potential PET-MAD proposed. Each functional has its own relaxations. Against measurements, the static permittivity of stress-free cells in r²SCAN+rVV10 had errors of −35 to +15% (9 values) in AlN and its alloys."], "members": [{"member": "n = 0 (Al36Sc12N48)", "r²SCAN+rVV10": 11.97, "r²SCAN": 11.98, "PBEsol": 12.8, "LDA": 12.58, "HSE06": 11.86}, {"member": "n = 1 (Al33Sc12Mg3N47)", "r²SCAN+rVV10": 12.82, "r²SCAN": 12.79, "PBEsol": 13.81, "LDA": 13.59, "HSE06": 12.6}, {"member": "n = 2 (Al30Sc12Mg6N46)", "r²SCAN+rVV10": 13.45, "r²SCAN": 13.34, "PBEsol": 14.54, "LDA": 14.34, "HSE06": 13.28}, {"member": "n = 3 (Al27Sc12Mg9N45)", "r²SCAN+rVV10": 17.47, "r²SCAN": 16.08, "HSE06": 15.66}], "agreement": {"margin": 0.05, "all methods": {"on_each_member's_sign": {"agree": 4, "disagree": 0}, "on_each_pair's_order": {"agree": 6, "disagree": 0}}, "r²SCAN against r²SCAN+rVV10": {"on_each_member's_sign": {"agree": 4, "disagree": 0}, "on_each_pair's_order": {"agree": 6, "disagree": 0}, "mean_difference": -0.38, "mean_absolute_difference_as_percent_of_the_mean_size": 2.8, "mean_absolute_difference_in_changes_between_members_as_percent_of_their_mean_size": 25.0}, "HSE06 against r²SCAN+rVV10": {"on_each_member's_sign": {"agree": 4, "disagree": 0}, "on_each_pair's_order": {"agree": 6, "disagree": 0}, "mean_difference": -0.578, "mean_absolute_difference_as_percent_of_the_mean_size": 4.1, "mean_absolute_difference_in_changes_between_members_as_percent_of_their_mean_size": 30.1}, "PBEsol against r²SCAN+rVV10": {"on_each_member's_sign": {"agree": 3, "disagree": 0}, "on_each_pair's_order": {"agree": 3, "disagree": 0}, "mean_difference": 0.97, "mean_absolute_difference_as_percent_of_the_mean_size": 7.6, "mean_absolute_difference_in_changes_between_members_as_percent_of_their_mean_size": 17.6}, "LDA against r²SCAN+rVV10": {"on_each_member's_sign": {"agree": 3, "disagree": 0}, "on_each_pair's_order": {"agree": 3, "disagree": 0}, "mean_difference": 0.757, "mean_absolute_difference_as_percent_of_the_mean_size": 5.9, "mean_absolute_difference_in_changes_between_members_as_percent_of_their_mean_size": 18.9}}}, {"quantity": "the wurtzite phase's e33, in C/m²", "methods_and_checks": ["DFT, for one domain at 0 K, from structures that the learned potential PET-MAD proposed. Each functional has its own relaxations. Against measurements, the constants e of stress-free cells in r²SCAN+rVV10 had errors of −13 to +24% (14 values) in AlN and its alloys."], "members": [{"member": "n = 0 (Al36Sc12N48)", "r²SCAN+rVV10": 2.25, "r²SCAN": 2.17, "PBEsol": 2.36, "LDA": 2.49, "HSE06": 2.27}, {"member": "n = 1 (Al33Sc12Mg3N47)", "r²SCAN+rVV10": 2.42, "r²SCAN": 2.35, "PBEsol": 2.56, "LDA": 2.69, "HSE06": 2.42}, {"member": "n = 2 (Al30Sc12Mg6N46)", "r²SCAN+rVV10": 2.53, "r²SCAN": 2.45, "PBEsol": 2.68, "LDA": 2.8, "HSE06": 2.54}, {"member": "n = 3 (Al27Sc12Mg9N45)", "r²SCAN+rVV10": 3.74, "r²SCAN": 3.25, "HSE06": 3.29}], "agreement": {"margin": 0.015, "all methods": {"on_each_member's_sign": {"agree": 4, "disagree": 0}, "on_each_pair's_order": {"agree": 6, "disagree": 0}}, "r²SCAN against r²SCAN+rVV10": {"on_each_member's_sign": {"agree": 4, "disagree": 0}, "on_each_pair's_order": {"agree": 6, "disagree": 0}, "mean_difference": -0.18, "mean_absolute_difference_as_percent_of_the_mean_size": 6.6, "mean_absolute_difference_in_changes_between_members_as_percent_of_their_mean_size": 27.5}, "HSE06 against r²SCAN+rVV10": {"on_each_member's_sign": {"agree": 4, "disagree": 0}, "on_each_pair's_order": {"agree": 6, "disagree": 0}, "mean_difference": -0.105, "mean_absolute_difference_as_percent_of_the_mean_size": 4.4, "mean_absolute_difference_in_changes_between_members_as_percent_of_their_mean_size": 31.0}, "PBEsol against r²SCAN+rVV10": {"on_each_member's_sign": {"agree": 3, "disagree": 0}, "on_each_pair's_order": {"agree": 3, "disagree": 0}, "mean_difference": 0.133, "mean_absolute_difference_as_percent_of_the_mean_size": 5.6, "mean_absolute_difference_in_changes_between_members_as_percent_of_their_mean_size": 14.3}, "LDA against r²SCAN+rVV10": {"on_each_member's_sign": {"agree": 3, "disagree": 0}, "on_each_pair's_order": {"agree": 3, "disagree": 0}, "mean_difference": 0.26, "mean_absolute_difference_as_percent_of_the_mean_size": 10.8, "mean_absolute_difference_in_changes_between_members_as_percent_of_their_mean_size": 10.7}}}, {"quantity": "the wurtzite phase's d33 with its plane clamped, in pm/V", "methods_and_checks": ["DFT, for one domain at 0 K, from structures that the learned potential PET-MAD proposed. Each functional has its own relaxations. Against measurements, the constants d of stress-free cells in r²SCAN+rVV10 had errors of −22 to +28% (9 values) in AlN and its alloys."], "members": [{"member": "n = 0 (Al36Sc12N48)", "r²SCAN+rVV10": 9.06, "r²SCAN": 8.66, "PBEsol": 10.55, "LDA": 10.84, "HSE06": 9.2}, {"member": "n = 1 (Al33Sc12Mg3N47)", "r²SCAN+rVV10": 11.06, "r²SCAN": 10.6, "PBEsol": 13.15, "LDA": 13.45, "HSE06": 11.14}, {"member": "n = 2 (Al30Sc12Mg6N46)", "r²SCAN+rVV10": 13.8, "r²SCAN": 13.18, "PBEsol": 16.62, "LDA": 16.97, "HSE06": 13.92}, {"member": "n = 3 (Al27Sc12Mg9N45)", "note": "Its own record lists a doubt. The wurtzite phase's softest strain has a modulus of 9 GPa in r²SCAN+rVV10, 31 GPa in r²SCAN and 28 GPa in HSE06, so the constants d that involve it are uncertain.", "r²SCAN+rVV10": 48.68, "r²SCAN": 32.69, "HSE06": 34.31}], "agreement": {"margin": 0.05, "all methods": {"on_each_member's_sign": {"agree": 4, "disagree": 0}, "on_each_pair's_order": {"agree": 6, "disagree": 0}}, "r²SCAN against r²SCAN+rVV10": {"on_each_member's_sign": {"agree": 4, "disagree": 0}, "on_each_pair's_order": {"agree": 6, "disagree": 0}, "mean_difference": -4.37, "mean_absolute_difference_as_percent_of_the_mean_size": 21.2, "mean_absolute_difference_in_changes_between_members_as_percent_of_their_mean_size": 38.6}, "HSE06 against r²SCAN+rVV10": {"on_each_member's_sign": {"agree": 4, "disagree": 0}, "on_each_pair's_order": {"agree": 6, "disagree": 0}, "mean_difference": -3.51, "mean_absolute_difference_as_percent_of_the_mean_size": 17.8, "mean_absolute_difference_in_changes_between_members_as_percent_of_their_mean_size": 35.8}, "PBEsol against r²SCAN+rVV10": {"on_each_member's_sign": {"agree": 3, "disagree": 0}, "on_each_pair's_order": {"agree": 3, "disagree": 0}, "mean_difference": 2.13, "mean_absolute_difference_as_percent_of_the_mean_size": 18.9, "mean_absolute_difference_in_changes_between_members_as_percent_of_their_mean_size": 28.1}, "LDA against r²SCAN+rVV10": {"on_each_member's_sign": {"agree": 3, "disagree": 0}, "on_each_pair's_order": {"agree": 3, "disagree": 0}, "mean_difference": 2.45, "mean_absolute_difference_as_percent_of_the_mean_size": 21.6, "mean_absolute_difference_in_changes_between_members_as_percent_of_their_mean_size": 29.3}}}, {"quantity": "the wurtzite phase's thickness coupling kt², in %", "methods_and_checks": ["DFT, for one domain at 0 K, from structures that the learned potential PET-MAD proposed. Each functional has its own relaxations. Against measurements, the coupling of stress-free cells in r²SCAN+rVV10 had errors of −4 to +94% (7 values) in AlN and its alloys."], "members": [{"member": "n = 0 (Al36Sc12N48)", "r²SCAN+rVV10": 16.1, "r²SCAN": 15.0, "PBEsol": 18.0, "LDA": 19.5, "HSE06": 16.6}, {"member": "n = 1 (Al33Sc12Mg3N47)", "r²SCAN+rVV10": 19.1, "r²SCAN": 18.0, "PBEsol": 21.6, "LDA": 23.1, "HSE06": 19.5}, {"member": "n = 2 (Al30Sc12Mg6N46)", "r²SCAN+rVV10": 22.7, "r²SCAN": 21.5, "PBEsol": 25.7, "LDA": 27.2, "HSE06": 23.1}, {"member": "n = 3 (Al27Sc12Mg9N45)", "r²SCAN+rVV10": 54.0, "r²SCAN": 42.7, "HSE06": 44.9}], "agreement": {"margin": 0.15, "all methods": {"on_each_member's_sign": {"agree": 4, "disagree": 0}, "on_each_pair's_order": {"agree": 6, "disagree": 0}}, "r²SCAN against r²SCAN+rVV10": {"on_each_member's_sign": {"agree": 4, "disagree": 0}, "on_each_pair's_order": {"agree": 6, "disagree": 0}, "mean_difference": -3.67, "mean_absolute_difference_as_percent_of_the_mean_size": 13.1, "mean_absolute_difference_in_changes_between_members_as_percent_of_their_mean_size": 26.2}, "HSE06 against r²SCAN+rVV10": {"on_each_member's_sign": {"agree": 4, "disagree": 0}, "on_each_pair's_order": {"agree": 6, "disagree": 0}, "mean_difference": -1.95, "mean_absolute_difference_as_percent_of_the_mean_size": 9.3, "mean_absolute_difference_in_changes_between_members_as_percent_of_their_mean_size": 24.6}, "PBEsol against r²SCAN+rVV10": {"on_each_member's_sign": {"agree": 3, "disagree": 0}, "on_each_pair's_order": {"agree": 3, "disagree": 0}, "mean_difference": 2.47, "mean_absolute_difference_as_percent_of_the_mean_size": 12.8, "mean_absolute_difference_in_changes_between_members_as_percent_of_their_mean_size": 16.7}, "LDA against r²SCAN+rVV10": {"on_each_member's_sign": {"agree": 3, "disagree": 0}, "on_each_pair's_order": {"agree": 3, "disagree": 0}, "mean_difference": 3.97, "mean_absolute_difference_as_percent_of_the_mean_size": 20.6, "mean_absolute_difference_in_changes_between_members_as_percent_of_their_mean_size": 16.7}}}, {"quantity": "the wurtzite phase's C33, in GPa", "methods_and_checks": ["DFT, for one domain at 0 K, from structures that the learned potential PET-MAD proposed. Each functional has its own relaxations. Against measurements, the stiffness of stress-free cells in r²SCAN+rVV10 had errors of −16 to +14% (19 values) in AlN and its alloys."], "members": [{"member": "n = 0 (Al36Sc12N48)", "r²SCAN+rVV10": 248.0, "r²SCAN": 251.0, "PBEsol": 224.0, "LDA": 230.0, "HSE06": 246.0}, {"member": "n = 1 (Al33Sc12Mg3N47)", "r²SCAN+rVV10": 219.0, "r²SCAN": 221.0, "PBEsol": 195.0, "LDA": 200.0, "HSE06": 218.0}, {"member": "n = 2 (Al30Sc12Mg6N46)", "r²SCAN+rVV10": 183.0, "r²SCAN": 186.0, "PBEsol": 161.0, "LDA": 165.0, "HSE06": 182.0}, {"member": "n = 3 (Al27Sc12Mg9N45)", "r²SCAN+rVV10": 77.0, "r²SCAN": 99.0, "HSE06": 96.0}], "agreement": {"margin": 1.5, "all methods": {"on_each_member's_sign": {"agree": 4, "disagree": 0}, "on_each_pair's_order": {"agree": 6, "disagree": 0}}, "r²SCAN against r²SCAN+rVV10": {"on_each_member's_sign": {"agree": 4, "disagree": 0}, "on_each_pair's_order": {"agree": 6, "disagree": 0}, "mean_difference": 7.5, "mean_absolute_difference_as_percent_of_the_mean_size": 4.1, "mean_absolute_difference_in_changes_between_members_as_percent_of_their_mean_size": 10.9}, "HSE06 against r²SCAN+rVV10": {"on_each_member's_sign": {"agree": 4, "disagree": 0}, "on_each_pair's_order": {"agree": 6, "disagree": 0}, "mean_difference": 3.75, "mean_absolute_difference_as_percent_of_the_mean_size": 3.2, "mean_absolute_difference_in_changes_between_members_as_percent_of_their_mean_size": 11.5}, "PBEsol against r²SCAN+rVV10": {"on_each_member's_sign": {"agree": 3, "disagree": 0}, "on_each_pair's_order": {"agree": 3, "disagree": 0}, "mean_difference": -23.3, "mean_absolute_difference_as_percent_of_the_mean_size": 10.8, "mean_absolute_difference_in_changes_between_members_as_percent_of_their_mean_size": 3.1}, "LDA against r²SCAN+rVV10": {"on_each_member's_sign": {"agree": 3, "disagree": 0}, "on_each_pair's_order": {"agree": 3, "disagree": 0}, "mean_difference": -18.3, "mean_absolute_difference_as_percent_of_the_mean_size": 8.5, "mean_absolute_difference_in_changes_between_members_as_percent_of_their_mean_size": 1.5}}}]}